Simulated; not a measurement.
{"formula": "TiNb3C4", "space_group": "Cmmm", "property": "optical response and colour of a metal", "method": {"name": "r²SCAN", "program": "dft", "known_error": "In our tests on 21 metals, its reflectance near 633 nm missed the measured one by 4 percentage points in the median, but by 19 to 28 in copper, TiN and AuAl₂, and in an earlier test by 38 in VN."}, "notes": ["The spectrum is that of independent particles, without local fields or spin–orbit coupling. The free electrons' damping isn't calculated, but taken as 0.1 eV. The transitions between bands are smeared by 0.1 eV, and their lifetimes, which would smooth peaks and dips, are left out.", "A reflectance is a flat surface's at normal incidence, and the colour is that of its mirror reflection in daylight. They and ε are means over polarisations. The film is free-standing and has that mean ε, and the sunlight is AM1.5G. The sphere is far smaller than the wavelength, and a value for a range is a mean over photon energy. The dip is the lowest clear local minimum from 390 to 750 nm, and its place is only rough.", "The lowest plasmon is taken as the first energy at which ε₁ rises through zero with an ε₂ under 2, or under 5 if that zero is sharp. The strongest peak of energy loss can lie far higher. Over 8 eV ε₁ often grazes zero, so the plasmon can be many eV wide, and another zero could have counted. Its energy hasn't been tested against measurement."], "structure": {"cell": {"a": 6.293, "b": 8.89, "c": 3.143}, "sites": [["Ti", "2a", 0, 0, 0], ["Nb", "2b", 0.5, 0, 0], ["Nb", "4f", 0.25, 0.25, 0.5], ["C", "4h", 0.2458, 0, 0.5], ["C", "4i", 0, 0.2477, 0]], "relaxed_in": "r²SCAN", "starting_structure": "a calculated one from the Alexandria database"}, "values": {"unscreened_plasma_energy_of_free_electrons_eV": 6.43, "least_unscreened_plasma_energy_over_polarisations_eV": 6.37, "polarisation_of_plasmon_and_onset": "none, as they are those of the mean ε", "lowest_plasmon_eV": 23.44, "interband_onset_eV": null, "reflectance_percent": {"450 nm": 35, "550 nm": 35, "633 nm": 39, "650 nm": 40}, "permittivity_at_633_nm": {"ε1": 1.7, "ε2": 10}, "dip_in_reflectance": {"wavelength_nm": 500, "reflectance_percent": 34}, "interband_ε2": {"0.5 eV": 25, "0.75 eV": 15, "1 eV": 8.4, "1.25 eV": 7.4, "1.5 eV": 8.1, "2 eV": 9.7, "3 eV": 11, "5 eV": 12}, "colour_CIELAB": {"L*": 67, "a*": 4, "b*": 1, "C*": 4}, "sunlight_absorbed_by_an_opaque_piece_percent": 43, "daylight_through_a_10_nm_film_percent": 42, "width_of_hyperbolic_range_eV": 0.0, "absorption_of_a_small_sphere_in_water_um2_per_um3": {"400 to 700 nm": 14, "700 to 1350 nm": 9.6}, "mean_interband_ε2_from_800_to_2500_nm": 11}, "ground_state": {"method": "r²SCAN", "program": "dft", "energy_above_hull_meV_per_atom": 1, "magnetic_order": "none"}, "notes_on_the_results": {"notes": ["The free electrons' plasma energy is 6.43 eV (6.4 along a, 6.4 along b and 6.5 along c). The mean ε₁ first rises through zero at 1.80 eV, but with an ε₂ of 9.9 that is too damped to count as a plasmon. The lowest zero that is sharp, or has little loss, is the plasmon at 23.44 eV.", "Up to 8 eV, the mean ε₂ of the transitions between bands has a local peak of 20 at 3.5 eV. It is already over 1 at 0.3 eV, the lowest energy that is looked at, so no onset is given. A clear window, in which it stays under 1 just above the plasmon, is looked for only where the plasmon lies under 5 eV.", "Between 0.5 and 5 eV, a small sphere of it in water absorbs with its most prominent peak at 1.65 eV, where its cross-section for each volume is 18 μm² per μm³ and ε is −2.5 + 9.5i. By 5 eV that cross-section has risen further, to 42. The sphere's plasmon needs ε₁ near −3.5 and a small ε₂.", "From 7.65 eV to 7.82 eV, ε₁ is negative for one polarisation and positive for another, and that is the widest of several such stretches. But to count as hyperbolic it has to be larger in size than ε₂ in both, and no such range is 0.05 eV wide. Within that stretch it comes nearest at 7.74 eV, where ε is 1.2 + 9.6i along a, −1.3 + 10i along b and −0.67 + 11i along c."]}, "run_times": {"this_property": ["r²SCAN single point with independent-particle optics (8 atoms, 704 k-points, 50 empty bands): 49 min on 4 vCPUs (Intel Xeon)."]}}